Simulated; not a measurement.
{"title": "As₄(g) → As₄*, on GaAs(001)-c(4×4)β", "sort": "adsorption of a growth species", "process": "epitaxy on GaAs from the vapour, or its doping, pretreatment or contamination", "equation": "As₄(g) → As₄*", "surface": "GaAs(001)-c(4×4)β: blocks of three As dimers on a whole layer of As. It is clean. In the equation, * marks a group on the surface.", "molecules": ["tetraarsenic"], "series": [{"series": "adsorption of a growth species, as the reaction changes (crystal: GaAs; face: (001)-c(4×4)β; cover: none)", "what_changes": "the reaction", "here": "As₄(g) → As₄*"}, {"series": "adsorption of a growth species, as the crystal changes (reaction: As₄(g) → As₄*; face: (001)-c(4×4)β; cover: none)", "what_changes": "the crystal", "here": "GaAs"}, {"series": "adsorption of a growth species, as the face changes (reaction: As₄(g) → As₄*; crystal: GaAs; cover: none)", "what_changes": "the face", "here": "(001)-c(4×4)β"}], "method": {"slab": "The slab has 8 atomic layers, and was built at the bulk's r²SCAN+rVV10 lattice constants. Its lowest two layers are held, as is the underside's ending of H on three dangling bonds in four. The top's reconstruction and cover were chosen, and weren't tested against others. For this record DFT relaxed all but the 28 held atoms of the slab's 74 (Ga₂₄As₃₈H₁₂), in a periodic cell of 11.30 by 11.30 Å at 90° (1.28 nm²) that is 27.5 Å high.", "dft": "Plane-wave PAW DFT in our DFT code, with a cutoff of 510 eV (around which the plane waves fade out), a 2×2 mesh of k-points shifted from Γ by 0.5 and 0.5 of a step, Gaussian smearing of 0.02 eV and a dipole correction. Each gas is one molecule in a box, at the same cutoff. Structures were converged on r²SCAN+rVV10's own forces, to 0.03 eV/Å unless a doubt says otherwise, by our optimiser, in which a learned potential only chooses the next point. Each energy is then a single point with a search for lower electronic states, magnetic ones included. The values in HSE06-D3(BJ), rev-vdW-DF2, RPBE and ωB97M-V are such single points on r²SCAN+rVV10's structures, and not those methods' own minima or saddles. RPBE has no dispersion term, so can put a state that dispersion binds, as it does a large adsorbed molecule, far too high.", "search": "Where a state's sites or forms were searched, that was done with the potential PET-MAD (PET-MAD-S 1.6, learned from r²SCAN without spin), with D3(BJ) added. DFT relaxed the lowest few, and its lowest is given, passing over any that were seen to have split or swapped atoms. A lower form may exist."}, "known_errors": ["This sort of step hasn't been checked against measurements. Where 17 of our saddles' energies from the gas were set against experiments, mostly for small molecules on silicon and metals, r²SCAN+rVV10 was off by 0.38 eV on average (70% of their mean size), and too low in 16. On the same structures the error was 0.30 eV (55%) in rev-vdW-DF2, 0.28 eV (51%) in RPBE.", "On our structures, mostly of non-metals, VASP's single points repeated 133 of r²SCAN+rVV10's barriers to 0.008 eV on average (1% of their mean size), and 159 reaction energies to 0.012 eV (1%). A finer k-mesh moved such values by under 0.01 eV on average (under 1%), and by 0.17 eV at most.", "Energies are electronic ones, extrapolated to no smearing, with no zero-point, thermal or entropy terms and no spin–orbit coupling. They hold for this slab and coverage, and the slab's size wasn't varied for this case."], "values": [{"quantity": "adsorption energy", "definition": "The energy with the molecule in the lowest place that was found, less that of the surface and the molecule apart, so it's negative where it binds. No path from the gas was calculated.", "eV": {"r²SCAN+rVV10": -0.58, "HSE06-D3(BJ)": -0.98, "rev-vdW-DF2": -0.55, "RPBE": 0.25, "ωB97M-V": -0.66}, "agreement": "The slab's 4 methods with dispersion agree on the sign, and span 0.43 eV, or 74% of r²SCAN+rVV10's value. RPBE, without dispersion, has the opposite sign to r²SCAN+rVV10."}], "states": {"about": "All of these are r²SCAN+rVV10's, unless a key names another method. An atom's number is its place in the cell, and a bonded neighbour is any atom within about 1.3 times the sum of the covalent radii, which at a saddle can be a mere contact. Bader's charges are left out where their basins were doubtful, and on a slab with covalent bonds between like atoms, where their signs can mislead. Löwdin's are on another scale, and are too positive by the electrons that their orbitals miss, as their mean shows. A slab's gap and edges are those of the whole thin slab at its k-points, surface states and underside included, so they aren't the material's own. Those points omit Γ, so they can overstate even the slab's gap, and serve only to compare states. Where a molecule has no bound empty level, its LUMO is a state of its box. The dipole is the whole cell's, and is positive where its positive end is on top.", "each": [{"state": "the surface", "formula": "Ga₂₄As₃₈H₁₂", "forms_relaxed_by_dft": 1, "loewdin_charges_e": {"mean of all atoms": 0.03}, "gap_eV": {"r²SCAN+rVV10": 1.23, "HSE06-D3(BJ)": 1.66}, "band_edges_from_the_vacuum_eV": {"r²SCAN+rVV10": {"highest_filled": -5.29, "lowest_empty": -4.06}, "HSE06-D3(BJ)": {"highest_filled": -5.5, "lowest_empty": -3.84}}, "dipole_e_Å": -0.42}, {"state": "As₄ in the gas", "formula": "As₄", "bonded_neighbours_Å": {"As1": "As2 2.42, As4 2.42, As3 2.42", "As2": "As1 2.42, As3 2.42, As4 2.42"}, "loewdin_charges_e": {"As1": 0.07, "As2": 0.07, "mean of all atoms": 0.07}, "homo_lumo_gap_eV": {"r²SCAN+rVV10": 4.6, "HSE06-D3(BJ)": 5.15}}, {"state": "As₄ on the surface", "formula": "Ga₂₄As₄₂H₁₂", "forms_relaxed_by_dft": 2, "bonded_neighbours_Å": {"As75": "As76 2.42, As77 2.43, As78 2.43", "As76": "As77 2.42, As75 2.42, As78 2.44"}, "loewdin_charges_e": {"As75": 0.06, "As76": 0.09, "mean of all atoms": 0.03}, "gap_eV": {"r²SCAN+rVV10": 1.21, "HSE06-D3(BJ)": 1.65}, "band_edges_from_the_vacuum_eV": {"r²SCAN+rVV10": {"highest_filled": -5.26, "lowest_empty": -4.05}, "HSE06-D3(BJ)": {"highest_filled": -5.49, "lowest_empty": -3.84}}, "dipole_e_Å": -0.4, "positions_Å": "As75 8.98 11.09 18.52; As76 11.07 11.55 19.65; As77 10.77 9.45 18.49; As78 9.53 9.88 20.55"}]}, "run_times": ["relaxations with the learned potential PET-MAD and D3(BJ) (78 atoms): 251 s on 8 vCPUs (AMD EPYC).", "r²SCAN+rVV10 relaxation in our DFT code, with the learned potential PET-MAD choosing the steps, 3 runs (74 to 78 atoms): 84 to 246 s each on 16 vCPUs (AMD EPYC, AMD EPYC 9755).", "r²SCAN+rVV10 single point in our DFT code, with a search for lower electronic states, 3 runs (74 to 78 atoms): 160 to 381 s each on 16 vCPUs (AMD EPYC, Intel Xeon).", "rev-vdW-DF2 single point in our DFT code, with a search for lower electronic states, 2 runs (74 to 78 atoms): 174 to 199 s each on 16 vCPUs (AMD EPYC, Intel Xeon 6975P-C).", "RPBE single point in our DFT code, with a search for lower electronic states, 2 runs (74 to 78 atoms): 114 to 194 s each on 16 vCPUs (AMD EPYC 9755, Intel Xeon).", "HSE06-D3(BJ) single point in our DFT code, with a search for lower electronic states, 2 runs (74 to 78 atoms): 1,031 to 2,471 s each on 16 vCPUs (Intel Xeon).", "ωB97M-V single point in our DFT code, with a search for lower electronic states, 2 runs (74 to 78 atoms): 2,272 to 5,433 s each on 16 vCPUs (AMD EPYC, Intel Xeon).", "r²SCAN+rVV10 relaxation of a molecule in our DFT code, with the learned potential PET-MAD choosing the steps (4 atoms): 13 s on 8 vCPUs (AMD EPYC).", "r²SCAN+rVV10 single point of a molecule in our DFT code, with a search for lower electronic states (4 atoms): 14 s on 8 vCPUs (AMD EPYC).", "rev-vdW-DF2 single point of a molecule in our DFT code, with a search for lower electronic states (4 atoms): 10 s on 8 vCPUs (AMD EPYC).", "RPBE single point of a molecule in our DFT code, with a search for lower electronic states (4 atoms): 6 s on 8 vCPUs (AMD EPYC).", "HSE06-D3(BJ) single point of a molecule in our DFT code, with a search for lower electronic states (4 atoms): 14 s on 8 vCPUs (AMD EPYC).", "ωB97M-V single point of a molecule in our DFT code, with a search for lower electronic states (4 atoms): 32 s on 8 vCPUs (AMD EPYC)."]}